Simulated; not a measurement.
{"defect": "a vacancy of C", "place": "5.3 Å into the 4H-SiC from interface 1, 4H-SiC(11-20) under SiO₂", "stack": "SiO₂ on 4H-SiC(11-20)", "series": ["the C vacancy in a stack of SiO₂ on 4H-SiC(11-20), by its depth at interface 1, 4H-SiC(11-20) under SiO₂"], "model": "The clean cell has 247 atoms and is 10.7 × 10.1 Å in the plane. It repeats 15 Å of 4H-SiC and 11 Å of amorphous SiO₂, with no vacuum. In the plane the 4H-SiC has r²SCAN's lattice constant (a = 3.078 Å). The film is one small, fully bonded network of about 2.2 g/cm³, which stands in for the glass. Interface 1 has seven Si–O, four C–Si and three C–O bonds to the film. Interface 2 has seven Si–O, five C–Si and two C–O bonds to the film. The cell is one of 48 networks that were annealed by switching bonds under a model of springs, with four H atoms on chosen sorts of site. The learned potential PET-MAD relaxed the lowest, and r²SCAN chose among eight for a low energy, a clean gap, a small field in the channel and a usual density. The cell was aged until 47 anneals and pushes with PET-MAD proposed nothing that r²SCAN put 0.01 eV lower. r²SCAN then relaxed its atoms and its period. A real interface has many local structures, and this is only one.", "method": "Plane-wave PAW DFT in our DFT code, with waves that fade out about a cutoff of 510 eV and end at 561, the one k-point (¼, ¼, ¼) and 0.01 eV of Gaussian smearing. The meta-GGA r²SCAN and the screened hybrid HSE06 each relaxed all the atoms, at a fixed lattice. The learned potential PET-MAD, which knows no charge, relaxed 78 starts near this site and proposed 32 forms. Rough neutral single points, and then the relaxed states' orbitals, suggested which charges could be stable with the Fermi level between about -0.2 and 3.4 eV on HSE06's scale below. No charge past ±4 was tried, nor past ±2 in a cell that differs from the clean one only by an O atom or an added H. r²SCAN relaxed the likeliest forms, and some that were built by rule, with the charge +4, +3, +2, +1, 0, −1, −2, −3 or −4. In each charge that it held, it also relaxed any new form among the lowest two that another learned potential found from those forms and 32 or more distortions. That search had two rounds, whose starts and forms are counted together, repeats included. The second had more and other distortions, and handed up to twice as many forms to r²SCAN. HSE06 relaxed the lowest of them and further starts, with the charge +2, +1, 0, −1 or −2. Each charge's lowest state was then solved again, in every functional, with a free spin and a search for lower electronic states. A charge counts only if it stays at the defect. Its periodic images are removed by this study's own solution of Komsa and Pasquarello's model, with a Gaussian charge and a fitted dipole between layers of calculated permittivity, lined up at the far atoms. As a check, HSE06 relaxed each state again in a cell of twice the area, without that search. A layer's band edges are calculated apart, in the same functional on a k-mesh, and lined up by the potential at its inner atoms. They are the bulk material's, and lack a thin layer's confinement, though a monolayer's are those of the lone sheet. A crystal's have r²SCAN's shift from spin–orbit coupling, which nothing else has, and a glass's lie in the tails of its bands. No energy has vibrations or temperature.", "known_errors": "Against 10 measured levels of dangling bonds at Si and SiC under SiO₂, HSE06 was 0.58 eV off on average (28% of the gap). That failed our check, as it did no better between like cases than predicting no change. On Si its +1/0 levels were on average 0.31 eV too low (28%), and its 0/−1 levels 0.13 eV too high (12%). On SiC those of a C adatom over a second-layer C, which may not be the measured centre, were 2.01 eV too high (62%). On the hollow site, which was tried afterwards, its +1/0 level was 0.43 eV too low (13%), and its 0/−1 level 0.92 eV too high (28%). Against 46 measured levels of main-group defects in bulk crystals, placed in the middle of such stacks' channels, HSE06 gave a value for 43, and was 0.13 eV off on average (7% of the gap). That missed our marks, but beat predicting no change between like cases. Against 24 measured levels of transition metals placed likewise, HSE06 was 0.18 eV off on average (13% of the gap). That passed our check. Against 9 measured levels in insulators, which are less surely assigned, HSE06 gave a value for 7, and was 0.54 eV off on average (8% of the insulator's calculated gap), mostly too low. That missed our marks, but beat predicting no change between like cases. Against 36 measured valence offsets at insulators, HSE06 was 0.73 eV off on average (36% of their size), mostly too low. That missed our marks, but beat predicting no change between like cases. HSE06's isotropic hyperfine couplings were a median of 22% from 9 measured ones. That missed our marks, but beat predicting no change between like cases. A 4×4 k-mesh moved r²SCAN's formation energies of seven defects by up to 0.03 eV (about 1%) in a stack on Si that is 12 Å wide, and a Si vacancy's by 0.18 eV (about 5%) in one of 11 Å. The search for forms had one round unless the method says two, and it can miss a lower one, above all in a glass. After one round, a harder search put some charge over 0.1 eV lower in r²SCAN in 18 of 70 random defects, by 0.55 eV on average (19% of those formation energies) and up to 1.3. After two, a third round did so in 8 of 50 others, by 0.47 eV on average (23% of those formation energies) and up to 1.0. A state with fewer than two unpaired electrons had our DFT code's light search for lower electronic states, and its standard one lowered none of 180 such states. In 139 defects, VASP's r²SCAN levels on the same structures differed by 0.02 eV on average (0.8% of the first layer's HSE06 gap).", "conventions": "Edges, levels and orbitals count from each functional's own valence edge of 4H-SiC, where that layer comes nearest to the defect. A formation energy has the Fermi level there, and exchanges atoms with graphite. A solid element has its r²SCAN structure, a dense k-mesh, and no spin unless it's Cr, Mn, Fe, Co or Ni. Atoms keep their numbers in the clean stack. The near atoms' places count from the defect's centre, with z across the layers. Each is at its periodic image nearest that, so a bond may cross the cell's edge. An IAO charge is an atom's charge in our DFT code's intrinsic atomic orbitals. A distortion includes any shift of whole layers against each other, which so small a cell can exaggerate.", "the_site_in_the_clean_stack_in_HSE06": {"atoms": [{"atom": "C98", "bonds_angstrom": ["Si 1.883", "Si 1.883", "Si 1.887", "Si 1.888"], "bond_angles_degrees": [108.8, 109.0, 109.1, 109.7, 110.0, 110.2], "iao_charge": -1.06}], "distances_between_its_neighbours_angstrom": [3.06, 3.07, 3.07, 3.09, 3.09, 3.09]}, "band_edges_eV": {"HSE06": {"4H-SiC": {"valence": 0.0, "conduction": 3.13}, "amorphous SiO₂": {"valence": -2.39, "conduction": 5.09}}, "HISS": {"4H-SiC": {"valence": 0.0, "conduction": 3.67}, "amorphous SiO₂": {"valence": -2.71, "conduction": 5.83}}, "TASK": {"4H-SiC": {"valence": 0.0, "conduction": 2.96}, "amorphous SiO₂": {"valence": -2.21, "conduction": 6.29}}, "r²SCAN": {"4H-SiC": {"valence": 0.0, "conduction": 2.6}, "amorphous SiO₂": {"valence": -1.98, "conduction": 4.38}}, "G₀W₀ from HSE06, in the bulk crystal, on HSE06's scale, with no like correction to the defect's levels": {"known_error": "G₀W₀'s edges aren't shown to be better than the hybrids'. It has no vertex terms or vibrations, its gap of Si is 1.41 eV, or 26% over the 1.12 measured at room temperature, and a start from r²SCAN made seven crystals' gaps 6 to 15% narrower.", "4H-SiC": {"valence": -0.68, "conduction": 3.01}}}, "lowest held charges as the Fermi level rises through the gap of 4H-SiC": {"HSE06": ["+2", "+1", "0", "−2"], "HISS": ["+2", "+1", "0", "−2"], "TASK": ["+2", "+1", "0", "−2"], "r²SCAN": ["+2", "+1", "0", "−1", "−2"]}, "charge_transition_levels": [{"charges": "+2/+1", "eV": {"HSE06": 1.53, "HISS": 1.88, "TASK": 1.28, "r²SCAN": 1.1}, "against 4H-SiC": {"in the gap": ["HSE06", "HISS", "TASK", "r²SCAN"]}, "in_HSE06": {"both_charges_can_be_the_lowest": true, "mass_weighted_distortion_angstrom_root_u": 2.2, "from the edges of 4H-SiC, eV": {"over_valence": 1.53, "under_conduction": 1.61}, "from the edges of amorphous SiO₂, eV": {"over_valence": 3.91, "under_conduction": 3.56}, "at the fixed atoms of charge +2": {"vertical_level_eV": 2.08, "relaxation_energy_eV": 0.55}, "at the fixed atoms of charge +1": {"vertical_level_eV": 0.84, "relaxation_energy_eV": 0.68}, "eV in a cell of twice the area": 1.53}}, {"charges": "+1/0", "eV": {"HSE06": 1.59, "HISS": 1.96, "TASK": 1.33, "r²SCAN": 1.31}, "against 4H-SiC": {"in the gap": ["HSE06", "HISS", "TASK", "r²SCAN"]}, "in_HSE06": {"both_charges_can_be_the_lowest": true, "mass_weighted_distortion_angstrom_root_u": 2.4, "from the edges of 4H-SiC, eV": {"over_valence": 1.59, "under_conduction": 1.54}, "from the edges of amorphous SiO₂, eV": {"over_valence": 3.98, "under_conduction": 3.49}, "at the fixed atoms of charge +1": {"vertical_level_eV": 2.3, "relaxation_energy_eV": 0.71}, "at the fixed atoms of charge 0": {"vertical_level_eV": 0.85, "relaxation_energy_eV": 0.74}, "eV in a cell of twice the area": 1.61}}, {"charges": "0/−1", "eV": {"HSE06": 2.82, "HISS": 3.24, "TASK": 2.64, "r²SCAN": 2.35}, "against 4H-SiC": {"in the gap": ["HSE06", "HISS", "TASK", "r²SCAN"]}, "in_HSE06": {"both_charges_can_be_the_lowest": false, "mass_weighted_distortion_angstrom_root_u": 2.3, "from the edges of 4H-SiC, eV": {"over_valence": 2.82, "under_conduction": 0.31}, "from the edges of amorphous SiO₂, eV": {"over_valence": 5.21, "under_conduction": 2.26}, "at the fixed atoms of charge 0": {"vertical_level_eV": 3.32, "relaxation_energy_eV": 0.5}, "at the fixed atoms of charge −1": {"vertical_level_eV": 2.23, "relaxation_energy_eV": 0.59}, "eV in a cell of twice the area": 2.8}}, {"charges": "0/−2", "eV": {"HSE06": 2.8, "HISS": 3.17, "TASK": 2.56, "r²SCAN": 2.39}, "against 4H-SiC": {"in the gap": ["HSE06", "HISS", "TASK", "r²SCAN"]}, "in_HSE06": {"both_charges_can_be_the_lowest": true, "mass_weighted_distortion_angstrom_root_u": 6.4, "note": "The two charges differ in their bonds, so the distortion and any relaxation energy include that rebonding, which may have a barrier.", "from the edges of 4H-SiC, eV": {"over_valence": 2.8, "under_conduction": 0.34}, "from the edges of amorphous SiO₂, eV": {"over_valence": 5.19, "under_conduction": 2.29}, "eV in a cell of twice the area": 2.79}}, {"charges": "−1/−2", "eV": {"HSE06": 2.77, "HISS": 3.11, "TASK": 2.48, "r²SCAN": 2.42}, "against 4H-SiC": {"in the gap": ["HSE06", "HISS", "TASK", "r²SCAN"]}, "in_HSE06": {"both_charges_can_be_the_lowest": false, "mass_weighted_distortion_angstrom_root_u": 4.6, "note": "The two charges differ in their bonds, so the distortion and any relaxation energy include that rebonding, which may have a barrier.", "from the edges of 4H-SiC, eV": {"over_valence": 2.77, "under_conduction": 0.36}, "from the edges of amorphous SiO₂, eV": {"over_valence": 5.16, "under_conduction": 2.31}, "at the fixed atoms of charge −1": {"vertical_level_eV": 3.61, "relaxation_energy_eV": 0.84}, "at the fixed atoms of charge −2": {"vertical_level_eV": 2.18, "relaxation_energy_eV": 0.6}, "eV in a cell of twice the area": 2.77}}], "U = E(q+1) + E(q−1) − 2E(q), in eV, by q": {"+1": {"HSE06": 0.07, "HISS": 0.08, "TASK": 0.05, "r²SCAN": 0.21}, "0": {"HSE06": 1.23, "HISS": 1.28, "TASK": 1.32, "r²SCAN": 1.04}, "−1": {"HSE06": -0.05, "HISS": -0.13, "TASK": -0.16, "r²SCAN": 0.07}}, "charge_states": [{"charge": "+2", "formation_energy_eV": {"HSE06": 1.61, "HISS": 1.4, "r²SCAN": 2.36}, "in_HSE06": {"net_spin_moment_mu_B": 0, "atoms": [{"atom": "Si107", "bonds_angstrom": {"C94": 1.842, "C126": 1.843, "C108": 1.858}, "bond_angles_degrees": [112.3, 112.8, 113.2], "iao_charge": 0.89, "iao_charge_in_the_clean_stack": 1.06}, {"atom": "Si81", "bonds_angstrom": {"C66": 1.839, "C86": 1.847, "C82": 1.853}, "bond_angles_degrees": [112.9, 113.1, 113.7], "iao_charge": 0.9, "iao_charge_in_the_clean_stack": 1.05}, {"atom": "Si97", "bonds_angstrom": {"C84": 1.837, "C104": 1.838, "C116": 1.851}, "bond_angles_degrees": [112.7, 115.0, 115.9], "iao_charge": 0.96, "iao_charge_in_the_clean_stack": 1.06}, {"atom": "Si113", "bonds_angstrom": {"C130": 1.835, "C118": 1.843, "C114": 1.852}, "bond_angles_degrees": [112.7, 112.8, 113.8], "iao_charge": 0.9, "iao_charge_in_the_clean_stack": 1.05}], "distances_across_the_defect_angstrom": {"Si107–Si81": 3.24, "Si81–Si113": 3.28, "Si107–Si113": 3.29, "Si107–Si97": 3.29, "Si97–Si113": 3.33, "Si81–Si97": 3.34}, "largest_move_of_a_host_atom_angstrom": {"within 5 Å": 0.17, "beyond": 0.03}, "localised_orbitals": [{"eV": 1.94, "spin": "both", "filling": 0.0, "share_on_the_near_atoms": 0.71, "largest_shares": {"Si97": 0.23, "Si113": 0.1, "Si81": 0.09, "Si107": 0.05}}, {"eV": 1.99, "spin": "both", "filling": 0.0, "share_on_the_near_atoms": 0.74, "largest_shares": {"Si107": 0.2, "Si113": 0.16, "Si97": 0.08, "Si81": 0.06}}, {"eV": 2.09, "spin": "both", "filling": 0.0, "share_on_the_near_atoms": 0.74, "largest_shares": {"Si81": 0.22, "Si107": 0.11, "Si113": 0.11, "Si97": 0.05}}], "included_correction_for_periodic_images_eV": 0.31, "near_atoms_angstrom": {"Si107": [-1.87, 0.67, -0.03], "Si81": [0.94, 0.67, -1.64], "Si113": [0.96, 0.68, 1.63], "Si97": [-0.02, -2.06, 0.01], "C126": [-2.64, -0.01, 1.51], "C66": [-0.02, -0.01, -3.05], "C118": [2.66, -0.02, 1.5], "C104": [1.76, -2.51, -0.04], "C86": [2.65, -0.01, -1.54], "C108": [-1.76, 2.52, -0.03], "C84": [-0.91, -2.5, -1.54], "C94": [-2.65, -0.01, -1.56], "C114": [0.9, 2.52, 1.51], "C116": [-0.92, -2.49, 1.57], "C130": [0.04, 0.03, 3.08], "C82": [0.89, 2.52, -1.54], "Si101": [0.01, 3.15, -0.02]}}, "change of HSE06's formation energy in a cell of twice the area, eV": 0.01}, {"charge": "+1", "formation_energy_eV": {"HSE06": 3.14, "HISS": 3.28, "r²SCAN": 3.46}, "in_HSE06": {"net_spin_moment_mu_B": 1, "atoms": [{"atom": "Si107", "bonds_angstrom": {"C94": 1.853, "C108": 1.864, "C126": 1.895}, "bond_angles_degrees": [108.5, 109.8, 113.7], "iao_charge": 0.81, "iao_charge_in_the_clean_stack": 1.06}, {"atom": "Si81", "bonds_angstrom": {"C66": 1.853, "C82": 1.862, "C86": 1.904}, "bond_angles_degrees": [108.9, 109.4, 113.7], "iao_charge": 0.82, "iao_charge_in_the_clean_stack": 1.05}, {"atom": "Si97", "bonds_angstrom": {"C104": 1.854, "C116": 1.869, "C84": 1.904}, "bond_angles_degrees": [108.2, 110.2, 115.9], "iao_charge": 0.83, "iao_charge_in_the_clean_stack": 1.06}, {"atom": "Si113", "bonds_angstrom": {"C130": 1.85, "C118": 1.852, "C114": 1.913}, "bond_angles_degrees": [108.6, 109.9, 113.0], "iao_charge": 0.82, "iao_charge_in_the_clean_stack": 1.05}], "distances_across_the_defect_angstrom": {"Si107–Si81": 3.0, "Si97–Si113": 3.03, "Si81–Si113": 3.18, "Si107–Si97": 3.21, "Si107–Si113": 3.22, "Si81–Si97": 3.24}, "largest_move_of_a_host_atom_angstrom": {"within 5 Å": 0.13, "beyond": 0.05}, "hirshfeld_spins": {"Si97": 0.16, "Si107": 0.14, "Si81": 0.13, "Si113": 0.13}, "hyperfine_couplings_MHz": [{"atom": "Si97", "isotope": "Si-29", "isotropic": -139.5, "principal_values": [-180.8, -120.0, -117.6]}, {"atom": "Si107", "isotope": "Si-29", "isotropic": -126.0, "principal_values": [-161.2, -109.5, -107.4]}, {"atom": "Si81", "isotope": "Si-29", "isotropic": -103.6, "principal_values": [-134.9, -89.1, -87.0]}, {"atom": "Si113", "isotope": "Si-29", "isotropic": -89.6, "principal_values": [-119.6, -75.5, -73.6]}], "localised_orbitals": [{"eV": 0.99, "spin": "up", "filling": 1.0, "share_on_the_near_atoms": 0.79, "largest_shares": {"Si97": 0.14, "Si107": 0.13, "Si81": 0.12, "Si113": 0.12}}, {"eV": 2.2, "spin": "down", "filling": 0.0, "share_on_the_near_atoms": 0.77, "largest_shares": {"Si97": 0.14, "Si113": 0.13, "Si107": 0.13, "Si81": 0.12}}, {"eV": 2.41, "spin": "up", "filling": 0.0, "share_on_the_near_atoms": 0.72, "largest_shares": {"Si113": 0.18, "Si97": 0.15, "Si107": 0.08, "Si81": 0.07}}, {"eV": 2.56, "spin": "up", "filling": 0.0, "share_on_the_near_atoms": 0.73, "largest_shares": {"Si81": 0.18, "Si107": 0.16, "Si113": 0.08, "Si97": 0.07}}], "included_correction_for_periodic_images_eV": 0.08, "near_atoms_angstrom": {"Si107": [-1.78, 0.69, -0.11], "Si113": [0.95, 0.54, 1.58], "Si81": [0.82, 0.7, -1.59], "Si97": [0.04, -1.95, 0.1], "C126": [-2.58, -0.01, 1.46], "C114": [0.9, 2.45, 1.48], "C84": [-0.88, -2.46, -1.49], "C86": [2.59, 0.0, -1.52], "C66": [-0.03, 0.0, -3.09], "C118": [2.7, -0.05, 1.52], "C108": [-1.77, 2.55, -0.04], "C104": [1.79, -2.54, -0.03], "C94": [-2.68, 0.01, -1.58], "C130": [0.06, 0.01, 3.12], "C82": [0.89, 2.56, -1.56], "C116": [-0.91, -2.52, 1.61], "Si101": [0.01, 3.15, -0.02]}}, "change of HSE06's formation energy in a cell of twice the area, eV": 0.02, "higher_forms_without_the_electronic_search": {"r²SCAN": [{"eV_higher": 0.09, "net_spin_moment_mu_B": 1}]}}, {"charge": "0", "formation_energy_eV": {"HSE06": 4.73, "HISS": 5.24, "r²SCAN": 4.77}, "in_HSE06": {"net_spin_moment_mu_B": 0, "atoms": [{"atom": "Si107", "bonds_angstrom": {"C94": 1.866, "C108": 1.874, "C126": 1.966}, "bond_angles_degrees": [104.3, 106.0, 113.4], "iao_charge": 0.74, "iao_charge_in_the_clean_stack": 1.06}, {"atom": "Si81", "bonds_angstrom": {"C66": 1.867, "C82": 1.875, "C86": 1.982}, "bond_angles_degrees": [104.8, 105.1, 113.4], "iao_charge": 0.73, "iao_charge_in_the_clean_stack": 1.05}, {"atom": "Si97", "bonds_angstrom": {"C104": 1.87, "C116": 1.885, "C84": 1.993}, "bond_angles_degrees": [103.4, 105.4, 115.3], "iao_charge": 0.74, "iao_charge_in_the_clean_stack": 1.06}, {"atom": "Si113", "bonds_angstrom": {"C118": 1.865, "C130": 1.865, "C114": 2.004}, "bond_angles_degrees": [104.0, 105.2, 112.8], "iao_charge": 0.72, "iao_charge_in_the_clean_stack": 1.05}], "distances_across_the_defect_angstrom": {"Si97–Si113": 2.71, "Si107–Si81": 2.71, "Si81–Si113": 3.12, "Si107–Si97": 3.14, "Si107–Si113": 3.16, "Si81–Si97": 3.16}, "largest_move_of_a_host_atom_angstrom": {"within 5 Å": 0.27, "beyond": 0.1}, "localised_orbitals": [{"eV": 1.01, "spin": "both", "filling": 1.0, "share_on_the_near_atoms": 0.8, "largest_shares": {"Si97": 0.13, "Si107": 0.12, "Si113": 0.12, "Si81": 0.12}}, {"eV": 3.19, "spin": "both", "filling": 0.0, "share_on_the_near_atoms": 0.63, "largest_shares": {"Si113": 0.13, "Si97": 0.12, "Si107": 0.07, "Si81": 0.07}}, {"eV": 3.32, "spin": "both", "filling": 0.0, "share_on_the_near_atoms": 0.66, "largest_shares": {"Si81": 0.15, "Si107": 0.13, "Si113": 0.07, "Si97": 0.07}}], "included_correction_for_periodic_images_eV": 0.0, "near_atoms_angstrom": {"Si107": [-1.67, 0.71, -0.21], "Si113": [0.93, 0.38, 1.54], "Si81": [0.69, 0.72, -1.55], "Si97": [0.11, -1.84, 0.21], "C126": [-2.52, -0.01, 1.41], "C114": [0.89, 2.38, 1.45], "C84": [-0.85, -2.4, -1.44], "C86": [2.54, 0.01, -1.5], "C66": [-0.05, 0.03, -3.12], "C108": [-1.77, 2.57, -0.06], "C118": [2.74, -0.08, 1.54], "C94": [-2.7, 0.02, -1.61], "C104": [1.82, -2.57, -0.01], "Si101": [0.01, 3.15, -0.03], "C82": [0.88, 2.58, -1.58], "C130": [0.09, -0.02, 3.15], "C116": [-0.89, -2.56, 1.64]}}, "change of HSE06's formation energy in a cell of twice the area, eV": 0.04, "higher_forms_without_the_electronic_search": {"r²SCAN": [{"eV_higher": 0.08, "net_spin_moment_mu_B": 0}, {"eV_higher": 0.18, "net_spin_moment_mu_B": 0}]}}, {"charge": "−1", "formation_energy_eV": {"HSE06": 7.55, "HISS": 8.48, "r²SCAN": 7.12}, "in_HSE06": {"net_spin_moment_mu_B": 1, "atoms": [{"atom": "Si107", "bonds_angstrom": {"C94": 1.889, "C108": 1.915, "C126": 1.984, "Si81": 2.55}, "bond_angles_degrees": [95.7, 99.9, 102.2, 102.8, 110.9, 143.6], "iao_charge": 0.72, "iao_charge_in_the_clean_stack": 1.06}, {"atom": "Si81", "bonds_angstrom": {"C82": 1.897, "C66": 1.914, "C86": 2.012, "Si107": 2.55}, "bond_angles_degrees": [95.1, 99.1, 101.1, 102.6, 110.3, 146.3], "iao_charge": 0.71, "iao_charge_in_the_clean_stack": 1.05}, {"atom": "Si97", "bonds_angstrom": {"C104": 1.907, "C116": 1.907, "C84": 1.975}, "bond_angles_degrees": [104.0, 107.1, 110.8], "iao_charge": 0.59, "iao_charge_in_the_clean_stack": 1.06}, {"atom": "Si113", "bonds_angstrom": {"C118": 1.883, "C130": 1.906, "C114": 1.971}, "bond_angles_degrees": [104.5, 107.9, 108.7], "iao_charge": 0.57, "iao_charge_in_the_clean_stack": 1.05}], "distances_across_the_defect_angstrom": {"Si107–Si81": 2.55, "Si97–Si113": 2.87, "Si81–Si113": 2.95, "Si107–Si97": 2.97, "Si81–Si97": 3.02, "Si107–Si113": 3.07}, "new_bonds_angstrom": {"Si81–Si107": 2.55}, "largest_move_of_a_host_atom_angstrom": {"within 5 Å": 0.27, "beyond": 0.09}, "hirshfeld_spins": {"Si97": 0.18, "Si113": 0.18, "Si81": 0.09, "Si107": 0.09}, "hyperfine_couplings_MHz": [{"atom": "Si97", "isotope": "Si-29", "isotropic": -323.7, "principal_values": [-374.7, -301.0, -295.3]}, {"atom": "Si113", "isotope": "Si-29", "isotropic": -302.7, "principal_values": [-352.3, -280.6, -275.3]}, {"atom": "C84", "isotope": "C-13", "isotropic": 57.9, "principal_values": [52.7, 52.9, 68.2]}, {"atom": "C114", "isotope": "C-13", "isotropic": 51.3, "principal_values": [46.1, 46.8, 61.0]}], "localised_orbitals": [{"eV": 1.72, "spin": "up", "filling": 1.0, "share_on_the_near_atoms": 0.8, "largest_shares": {"Si113": 0.13, "Si97": 0.13, "Si107": 0.12, "Si81": 0.12}}, {"eV": 1.87, "spin": "down", "filling": 1.0, "share_on_the_near_atoms": 0.8, "largest_shares": {"Si113": 0.14, "Si97": 0.14, "Si107": 0.11, "Si81": 0.11}}, {"eV": 2.39, "spin": "up", "filling": 1.0, "share_on_the_near_atoms": 0.77, "largest_shares": {"Si97": 0.18, "Si113": 0.17, "Si81": 0.07, "Si107": 0.07}}, {"eV": 3.54, "spin": "down", "filling": 0.0, "share_on_the_near_atoms": 0.63, "largest_shares": {"Si113": 0.14, "Si97": 0.14, "Si81": 0.06, "Si107": 0.06}}, {"eV": 3.73, "spin": "up", "filling": 0.0, "share_on_the_near_atoms": 0.62, "largest_shares": {"Si81": 0.15, "Si107": 0.12, "Si97": 0.06, "C86": 0.06}}, {"eV": 3.86, "spin": "down", "filling": 0.0, "share_on_the_near_atoms": 0.49, "largest_shares": {"Si81": 0.13, "Si107": 0.09, "C86": 0.05, "Si97": 0.05}}], "included_correction_for_periodic_images_eV": 0.07, "near_atoms_angstrom": {"Si81": [0.64, 0.69, -1.44], "Si107": [-1.6, 0.64, -0.23], "Si97": [0.02, -1.82, 0.11], "Si113": [0.95, 0.51, 1.49], "C126": [-2.51, 0.0, 1.41], "C86": [2.53, 0.0, -1.49], "C114": [0.93, 2.48, 1.5], "C84": [-0.89, -2.5, -1.51], "C66": [-0.04, 0.0, -3.09], "C108": [-1.75, 2.54, -0.05], "C104": [1.78, -2.55, -0.02], "C130": [0.11, 0.02, 3.12], "C82": [0.88, 2.57, -1.56], "C116": [-0.9, -2.55, 1.61], "C94": [-2.71, 0.0, -1.61], "C118": [2.75, -0.05, 1.54], "Si101": [0.02, 3.16, -0.01]}}, "change of HSE06's formation energy in a cell of twice the area, eV": 0.02, "higher_forms_without_the_electronic_search": {"HSE06": [{"eV_higher": 0.14, "net_spin_moment_mu_B": 1, "new_bonds_angstrom": {"Si107–Si113": 2.58}}], "r²SCAN": [{"eV_higher": 0.08, "net_spin_moment_mu_B": 1, "new_bonds_angstrom": {"Si81–Si113": 2.55}}, {"eV_higher": 0.14, "net_spin_moment_mu_B": 1}]}}, {"charge": "−2", "formation_energy_eV": {"HSE06": 10.33, "HISS": 11.59, "r²SCAN": 9.54}, "in_HSE06": {"net_spin_moment_mu_B": 0, "atoms": [{"atom": "Si107", "bonds_angstrom": {"C94": 1.9, "C108": 1.907, "C126": 1.949, "Si81": 2.445}, "bond_angles_degrees": [101.2, 102.1, 104.2, 104.5, 113.6, 131.5], "iao_charge": 0.61, "iao_charge_in_the_clean_stack": 1.06}, {"atom": "Si81", "bonds_angstrom": {"C66": 2.119, "C86": 2.122, "C82": 2.13, "Si107": 2.445, "Si97": 2.461, "Si113": 2.482}, "iao_charge": 0.53, "iao_charge_in_the_clean_stack": 1.05}, {"atom": "Si97", "bonds_angstrom": {"C104": 1.897, "C84": 1.907, "C116": 1.98, "Si81": 2.461}, "bond_angles_degrees": [100.8, 101.0, 105.0, 105.7, 111.8, 132.2], "iao_charge": 0.62, "iao_charge_in_the_clean_stack": 1.06}, {"atom": "Si113", "bonds_angstrom": {"C118": 1.895, "C114": 1.906, "C130": 1.953, "Si81": 2.482}, "bond_angles_degrees": [100.8, 101.1, 103.8, 103.8, 113.7, 133.9], "iao_charge": 0.58, "iao_charge_in_the_clean_stack": 1.05}], "distances_across_the_defect_angstrom": {"Si107–Si81": 2.44, "Si81–Si97": 2.46, "Si81–Si113": 2.48, "Si107–Si97": 3.09, "Si97–Si113": 3.11, "Si107–Si113": 3.13}, "new_bonds_angstrom": {"Si81–Si97": 2.46, "Si81–Si107": 2.44, "Si81–Si113": 2.48}, "largest_move_of_a_host_atom_angstrom": {"within 5 Å": 0.63, "beyond": 0.1}, "localised_orbitals": [{"eV": 2.3, "spin": "both", "filling": 1.0, "share_on_the_near_atoms": 0.79, "largest_shares": {"Si113": 0.18, "Si97": 0.13, "Si81": 0.13, "C66": 0.08}}, {"eV": 2.34, "spin": "both", "filling": 1.0, "share_on_the_near_atoms": 0.79, "largest_shares": {"Si107": 0.2, "Si81": 0.13, "Si97": 0.1, "C86": 0.09}}], "included_correction_for_periodic_images_eV": 0.3, "near_atoms_angstrom": {"Si81": [0.58, 0.4, -1.03], "Si107": [-1.7, 0.69, -0.19], "Si97": [0.07, -1.84, -0.14], "Si113": [1.01, 0.7, 1.39], "C126": [-2.57, 0.04, 1.43], "C116": [-0.86, -2.44, 1.5], "C86": [2.61, -0.04, -1.48], "C82": [0.86, 2.46, -1.49], "C66": [-0.06, -0.05, -3.0], "C130": [0.11, 0.09, 3.01], "C108": [-1.79, 2.59, -0.04], "C104": [1.82, -2.58, -0.04], "C118": [2.76, -0.01, 1.55], "Si101": [0.01, 3.16, -0.01], "C114": [0.94, 2.6, 1.53], "C84": [-0.93, -2.58, -1.58], "C94": [-2.74, -0.02, -1.6]}}, "change of HSE06's formation energy in a cell of twice the area, eV": 0.01, "higher_forms_without_the_electronic_search": {"r²SCAN": [{"eV_higher": 0.11, "net_spin_moment_mu_B": 0, "new_bonds_angstrom": {"Si81–Si113": 2.48, "Si97–Si113": 2.45, "Si107–Si113": 2.48}}, {"eV_higher": 0.17, "net_spin_moment_mu_B": 0, "new_bonds_angstrom": {"Si81–Si97": 2.46, "Si97–Si107": 2.44, "Si97–Si113": 2.46}}]}}], "to_add_to_HSE06's_formation_energies_eV": {"with C from 4H-SiC that is in equilibrium with the element Si": -0.55}, "charges_tried_and_not_held": {"r²SCAN": {"+4": "a hole lay in the stack's own filled states, wholly or in part", "+3": "a hole lay in the stack's own filled states, wholly or in part"}}, "agreement_of_the_functionals": {"formation_energies_of_one_sign": "5 of 5"}, "run_times": ["r²SCAN relaxation in our DFT code, 62 runs (246 to 247 atoms): 31 to 1,763 s each on 16 vCPUs (AMD EPYC, AMD EPYC 9755, Intel Xeon, Intel Xeon 6975P-C).", "search of the defect's forms with the learned potential PET-MAD, 2 runs (246 atoms): 338 to 418 s each on 16 vCPUs (AMD EPYC).", "r²SCAN single point with a search for lower states in our DFT code, 6 runs (246 to 247 atoms): 78 to 375 s each on 16 vCPUs (AMD EPYC, Intel Xeon, Intel Xeon 6975P-C, Intel Xeon Platinum 8375C).", "r²SCAN rough single points on the proposed forms in our DFT code, 4 runs (246 atoms): 66 to 206 s each on 16 vCPUs (AMD EPYC, Intel Xeon).", "relaxations with a learned potential, and not DFT, 10 runs (246 atoms): 5 to 20 s each on one shared H100.", "HSE06 relaxation in our DFT code, 7 runs (246 to 247 atoms): 170 to 1,096 s each on 16 vCPUs (AMD EPYC, Intel Xeon, Intel Xeon 6975P-C, Intel Xeon Platinum 8488C).", "HSE06 single point with a search for lower states in our DFT code (247 atoms): 29 s on one H200.", "HSE06 single point with a search for lower states in our DFT code, 13 runs (246 atoms): 1,135 to 7,052 s each on 16 vCPUs (AMD EPYC, AMD EPYC 9755, Intel Xeon).", "HISS single point with a search for lower states in our DFT code, 5 runs (246 atoms): 973 to 1,900 s each on 16 vCPUs (Intel Xeon).", "HISS single point with a search for lower states in our DFT code (247 atoms): 47 s on one H200.", "TASK single point with a search for lower states in our DFT code, 6 runs (246 to 247 atoms): 69 to 328 s each on 16 vCPUs (AMD EPYC, Intel Xeon).", "HSE06 relaxation in our DFT code, 4 runs (493 to 494 atoms): 546 to 1,261 s each on 32 vCPUs (AMD EPYC, Intel Xeon).", "HSE06 relaxation in our DFT code, 2 runs (493 atoms): 43 to 51 s each on one H100."]}